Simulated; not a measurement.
{"formula": "SrTe3O8", "space_group": "P4_2/m", "property": "lattice thermal conductivity", "of": {"temperature_K": 600}, "method": {"name": "the phonons' Boltzmann equation by relaxation times, with three-phonon and isotope scattering, and wave-like tunnelling between branches, on forces from r²SCAN", "program": "The DFT code and phono3py 4.13, with our own scripts for the force constants", "known_error": "In our tests near 300 K, some in PBEsol, crystals that were too anharmonic for this method or had imaginary modes came out at 0.3 to 4 times the measured value."}, "notes": ["An element's sites are numbered in the order in which the structure lists them.", "Wavevectors q are in the reciprocal axes of the conventional cell.", "The values leave out spin–orbit coupling.", "The remaining notes are on the crystal's structure and ground state.", "The gap in r²SCAN is typically 20 to 30% too narrow, by our tests."], "caution": "Some of these results are doubtful; see the notes after them.", "structure": {"cell": {"a": 6.87, "c": 6.776}, "sites": [["Sr", "2e", 0, 0, 0.25], ["Te", "2c", 0, 0.5, 0], ["Te", "4j", 0.436, 0.2169, 0], ["O", "4j", 0.119, 0.2453, 0], ["O", "4j", 0.3231, 0.9541, 0], ["O", "8k", 0.1852, 0.5901, 0.1947]], "relaxed_in": "r²SCAN", "starting_structure": "a measured one from the Crystallography Open Database"}, "values": {"conductivity_W_per_m_K": null}, "ground_state": {"method": "r²SCAN", "program": "dft", "energy_above_hull_meV_per_atom": 0, "magnetic_order": "none"}, "notes_on_the_results": {"notes": ["The conductivity isn't settled, since the fitted force constants give imaginary phonons, among them one of 5i cm⁻¹ at q = (1/12, 1/6, 0) (in the Brillouin zone of P4_2/m), with 48% of its kinetic energy on Te (33% on Te2 and 15% on Te1), 29% on Sr and 23% on O (12% on O3), which may be the fit's error or a real instability.", "With the imaginary modes simply left out, phono3py gives 1.5 W/(m K) at 600 K, as a mean over directions, with principal values from 1.0 to 2.6. That is by relaxation times and tunnelling, and without four-phonon scattering. It may be far off, and counts as no value. In our test in DFT, five real crystals with modes of up to 110i cm⁻¹ came out at 0.3 to 1.9 times their measured conductivities.", "In its harmonic spectrum, by frozen waves, a mode at Γ or on the zone's boundary is too soft, beside the calculation's noise, to be sure of its frequency or that it's real."]}, "run_times": {"this_property": ["Drawing of randomly displaced supercells: 2 s on 4 vCPUs (Intel Xeon).", "r²SCAN single point, 62 runs: from 8 s (72 atoms, 4 k-points) to 33 s (120 atoms, 2×2×2 k-mesh) on 16 vCPUs (AMD EPYC), summing to 17 min.", "r²SCAN DFPT permittivity and Born charges with their ground state (24 atoms, 36 k-points, further k-points of its own for the field's response): 2.5 min on 4 vCPUs (Intel Xeon 6975P-C).", "phono3py, harmonic phonons, after a fit of force constants to given forces (24 atoms, 343 q-points): 1.8 min on 16 vCPUs (Intel Xeon).", "phono3py, phonon Boltzmann transport by relaxation times with three-phonon scattering, after a fit of force constants to given forces (24 atoms, 343 q-points): 7.2 min on 16 vCPUs (Intel Xeon).", "Together these used 7.0 vCPU-hours."]}}